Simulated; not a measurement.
{"formula": "Bi2O2(TeO3)", "space_group": "Aem2", "property": "point defect", "of": {"defect": "interstitial H"}, "method": {"name": "r²SCAN+rVV10 supercell at one k-point, searched from several starting structures in PBEsol, corrected for its size, and set against HSE06's band edges", "program": "VASP 6.6.1, with our DFT code for the band edges and the permittivity, and pydefect 0.10.1 for the correction", "known_error": "Hydrogen's levels were 0.07 eV from measured ones on average in eight semiconductors, though in wide gaps it came out deep where a shallow state is also seen; formation energies were 0.5 eV off for Schottky and Frenkel pairs, nearly all in halides, and a like calculation of neutral oxygen vacancies was 0.8 eV off."}, "notes": ["Charges from +1 to −1 were calculated, in a supercell of 96 atoms whose images lie 11.5 Å apart. There, at one mean-value k-point, away from Γ, VASP relaxed ten defect structures with PBEsol, and then, with r²SCAN+rVV10, the best at each charge that the defect held. A relaxation stops, often at its first step in the second functional, once it is predicted to gain under 4 meV more in the first or 8 meV in the second, and that gain is counted. One that runs out of steps may have up to 50 meV left. The size correction (after Kumagai and Oba) uses a static permittivity of 17 to 51 by axis.", "Only its likeliest places were calculated, so a lower one may have been missed. Only the nearest neighbours are listed, so longer bonds may be left out. In such a compound of Bi, HSE06's gap may be too wide as well as too narrow, and the levels' depths err with it. The edges' error also passes into the formation energies of charged states, and of those with a shallow or localised carrier.", "The remaining notes are on the crystal's structure and ground state.", "Without spin–orbit coupling, a wide gap in r²SCAN+rVV10 of an oxide of Bi is typically within about 10% of the measured edge of absorption."], "values": {"host_band_gap_eV": 3.14, "stable_charges": [1, -1], "transition_levels": [{"charges": "+1/-1", "above_valence_band_eV": 2.9, "below_conduction_band_eV": 0.24}], "formation_energy_with_fermi_level_at_valence_band_top_eV": {"+1": -1.75, "-1": 4.05}, "formation_energy_with_fermi_level_in_mid_gap_eV": -0.18, "growth_for_these_energies": {"favours_the_defect": "most", "chemical_potentials_from_elements_at_0_K_eV": {"H": -0.71}, "in_equilibrium_with": ["H₂ gas at 1000 K and 1 bar"]}}, "structure": {"cell": {"a": 11.542, "b": 16.442, "c": 5.497}, "sites": [["Bi", "4c", 0.1208, 0.25, 0], ["Bi", "4c", 0.3763, 0.25, 0.4822], ["Bi", "8d", 0.1088, 0.085, 0.4682], ["Te", "8d", 0.3685, 0.0797, 0.9602], ["O", "4a", 0, 0, 0.2671], ["O", "4c", 0.2095, 0.25, 0.3492], ["O", "8d", 0.0186, 0.1606, 0.1884], ["O", "8d", 0.2349, 0.0454, 0.1216], ["O", "8d", 0.2965, 0.1593, 0.7682], ["O", "8d", 0.4336, 0.1449, 0.2061]], "relaxed_in": "r²SCAN+rVV10", "starting_structure": "a measured one from the Crystallography Open Database"}, "ground_state": {"method": "r²SCAN+rVV10", "program": "our DFT code", "energy_above_hull_meV_per_atom": 0, "magnetic_order": "none"}, "notes_on_the_results": {"notes": ["Aligned by the mean electrostatic potential, HSE06's valence-band top lies 0.45 eV below r²SCAN+rVV10's, and its conduction-band bottom 0.23 eV above r²SCAN+rVV10's, whose gap is 2.47 eV with the supercell's settings. These values leave out spin–orbit coupling, which narrows the ground state's gap by 0.07 eV. Unless it is said below, a deep level stays put while those edges move, so its depth changes by that edge's shift.", "The level (+1/−1) takes more than one electron at once (negative U), and there the charge 0 lies 0.23 eV higher by a hydrogen-like estimate.", "At a charge of +1, it has 1 O at 0.98 Å. At a charge of −1, it has 2 Te at 2.09 to 2.17 Å.", "H₂ is taken as no richer than at 1000 K and 1 bar, and all else is at 0 K. Steam and hydrogen's other gaseous compounds are counted only as solids at 0 K, so in a crystal that hydrogen reduces easily the true formation energy is higher. With the Fermi level less than 1.75 eV above the valence-band top its energy is below zero, so it would form until it had pushed the Fermi level back."]}, "run_times": {"this_property": ["Our DFT code, r²SCAN single point (32 atoms, 24 k-points): 40 s on 4 vCPUs (Intel Xeon 6975P-C).", "Our DFT code, r²SCAN single point (32 atoms, 96 k-points): 19 s on 16 vCPUs (AMD EPYC).", "Our DFT code, r²SCAN single point with band energies, 3 runs (32 atoms): from 35 s (48 k-points, bands at 4 k-points) to 1.9 min (24 k-points, bands at 28 k-points) on 4 vCPUs, summing to 3.4 min.", "Our DFT code, HSE06 single point with band energies (32 atoms, 24 k-points, bands at 1 k-point): 2.4 min on 32 vCPUs (AMD EPYC).", "Our DFT code, r²SCAN DFPT Γ-point phonons, permittivity and Born charges with their ground state (32 atoms, 45 k-points, further k-points of its own for the field's response): 11 s on one H100 GPU.", "Our DFT code, r²SCAN DFPT Γ-point phonons with their ground state (32 atoms, 120 k-points): 6.2 min on 16 vCPUs (AMD EPYC).", "pydefect, finite-size charge corrections, 10 runs: 2 to 3 s each on 4 vCPUs (AMD EPYC), summing to 25 s.", "Its runs, timed or not, include those on the perfect crystal, and any on an element, but not those behind its hull of competing phases."]}}